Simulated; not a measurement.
{"formula": "TaNb2Sn", "space_group": "P4/mmm", "property": "plasma frequency and Fermi velocity", "method": {"name": "r²SCAN", "program": "The DFT code and BoltzTraP2 26.3.1", "known_error": "In our tests on 28 metals, its plasma frequencies missed the measured ones by 13% in the median and were mostly too high, most of all in the magnets Fe and FeSn, at 1.7 and 2.6 times the measured."}, "notes": ["BoltzTraP2 interpolated the bands from 4180 irreducible k-points. The sums over the Fermi surface are at 300 K, without spin–orbit coupling. The plasma frequency is Drude's, unscreened. All electrons are taken to have one mean free path λ, which isn't calculated. Correlations that make electrons heavier are left out."], "caution": "The crystal's structure or ground state is in some doubt; see the notes after the results.", "structure": {"cell": {"a": 3.499, "c": 6.136}, "sites": [["Ta", "1a", 0, 0, 0], ["Nb", "2h", 0.5, 0.5, 0.2418], ["Sn", "1b", 0, 0, 0.5]], "relaxed_in": "r²SCAN", "starting_structure": "a calculated one from the Alexandria database"}, "values": {"plasma_frequency_eV": 3.9, "rms_fermi_velocity_1e5_m_per_s": 3.94, "resistivity_times_mean_free_path_1e-16_ohm_m2": 13.7, "lowest_plasma_frequency_eV": 3.31, "highest_plasma_frequency_eV": 4.16, "resistivity_times_mean_free_path_along_best_axis_1e-16_ohm_m2": 12.4, "resistivity_times_mean_free_path_along_worst_axis_1e-16_ohm_m2": 17.6}, "ground_state": {"method": "r²SCAN", "program": "dft", "energy_above_hull_meV_per_atom": 58, "magnetic_order": "none"}, "notes_on_the_results": {"notes": ["The plasma frequency is 4.16 eV in the ab plane and 3.31 along c, with a root mean square of 3.90. On their own k-mesh, these sums have 0.70 states per eV and atom at the Fermi level.", "The resistivity times λ is 12.4 × 10⁻¹⁶ Ω m² in the ab plane and 17.6 along c, with a harmonic mean of 13.7.", "The remaining notes are on the crystal's structure and ground state.", "The crystal lies 58 meV per atom above another structure of this formula, one from OQMD in space group P4_2/mmc."]}, "run_times": {"this_property": ["r²SCAN single point with band energies, 7 runs (4 atoms, 576 k-points): from 9 s (bands at 252 k-points) to 25 s (bands at 320 k-points) on 4 vCPUs (Intel Xeon), summing to 2.1 min.", "r²SCAN single point with band energies, 3 runs (4 atoms, 576 k-points): from 12 s (bands at 1,568 k-points) to 16 s (bands at 2,090 k-points) on 16 vCPUs (Intel Xeon), summing to 40 s.", "BoltzTraP2, band interpolation and Boltzmann transport, 4 runs (4 atoms, 6 bands): from 4 s (105 irreducible k-points) to 19 s (1,568 irreducible k-points) on 4 vCPUs (AMD EPYC), summing to 34 s.", "BoltzTraP2, band interpolation and Boltzmann transport (4 atoms, 6 bands, 4,180 irreducible k-points): 74 s on 32 vCPUs (AMD EPYC).", "Together these used 61 vCPU-minutes."]}}